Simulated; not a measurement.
{"formula": "NaAgIrF6", "space_group": "P-31c", "property": "refractive index and optical absorption", "method": {"name": "r²SCAN by independent particles, moved to HSE06's gap, without excitons, local fields, phonons or spin–orbit coupling", "program": "dft", "known_error": "We have no test on magnets, and in our tests on 54 other crystals with direct gaps over 1.2 eV, it missed the refractive index measured below the gap by 3% on average."}, "notes": ["Spin–orbit coupling, which is left out, may change the gap and this spectrum.", "The onsets share the error of HSE06's gap. In our one test on a magnet of a 4d or 5d metal HSE06's gap was about 2 eV wider than the measured one, and in 44 magnetic insulators of 3d metals it missed by 0.7 eV on average.", "The remaining notes are on the crystal's structure and ground state.", "The magnetic orders were compared without spin–orbit coupling, which is strong on Ir, and can change which is lowest.", "r²SCAN can choose the wrong magnetic order, or give one to a crystal that really has none."], "caution": "Some of these results are doubtful; see the notes after them.", "values": {"refractive_index_at_long_wavelengths": 1.78, "electronic_permittivity": 3.17, "refractive_index_at_589_nm": 1.89, "refractive_index_at_589_nm_by_polarisation": {"across c": 1.87, "along c": 1.94}, "birefringence_at_long_wavelengths": 0.186, "birefringence_at_589_nm": 0.203, "abbe_number": null, "onset_of_direct_absorption_at_1_per_μm_eV": 1.81, "onset_above_band_gap_eV": 0.09, "onset_of_direct_absorption_at_10_per_μm_eV": 1.89, "direct_absorption_at_589_nm_per_μm": 12, "efficiency_of_an_ideal_solar_cell_0.5_μm_thick_by_direct_absorption_percent": 22.5}, "structure": {"cell": {"a": 5.704, "c": 9.361}, "sites": [["Na", "2c", "1/3", "2/3", 0.25], ["Ag", "2b", 0, 0, 0], ["Ir", "2d", "2/3", "1/3", 0.25], ["F", "12i", 0.044, 0.3833, 0.6358]], "relaxed_in": "r²SCAN", "starting_structure": "a calculated one from the Alexandria database"}, "ground_state": {"method": "r²SCAN", "program": "dft", "energy_above_hull_meV_per_atom": 11, "magnetic_order": "ferromagnetic", "kind_of_order_is_decided_in_this_method": false}, "notes_on_the_results": {"notes": ["Every transition is moved up by 1.51 eV, which makes the least direct gap 1.75 eV, as in HSE06. The band gap in HSE06 is 1.72 eV, and without phonons nothing is absorbed between the two.", "The transition across r²SCAN's least direct gap, at Γ, is forbidden or nearly so: its Kane energy 2|p|²/m is under 0.01 eV. No transition at that point up to 3.0 eV higher has a mean Kane energy of 1 eV.", "Some polarisation reaches 1 per μm at 1.76 eV, and at 1.88 eV all of them do, a spread of 0.12 eV. By axis, it is first reached at 1.80 eV across c and 1.82 eV along c.", "Up to 9 eV, the mean ε₂, smoothed by 0.1 eV, has 5 peaks, of which the lowest in energy and the most prominent are 2.4 at 2.0 eV, 1.9 at 2.8 eV, 0.53 at 3.4 eV and 1.9 at 6.2 eV.", "Light of 589 nm lies above the direct gap, so the index there is the real part of a complex one, which we haven't tested and which can change fast with the wavelength. The mean index doesn't rise from 656 nm to 486, where it is 2.40 and 2.01, so it has no Abbe number.", "Sunlight (AM1.5G) offers 21.8 mA/cm² above the band gap of 1.72 eV, of which a film 500 nm thick on a mirror, with no reflection at its front, absorbs 17.2. With only the radiative loss of a perfect absorber with that gap, a film's efficiency would be 22.5%. That is as uncertain as the absorption near the edge.", "The shift exceeds the gap that it corrects, so the strength of the absorption near the edge is uncertain. Where that absorption is strong, the index is uncertain too, even at long wavelengths. In a magnet one shift for all transitions is crude, and those within an ion's own shell, which colour many such crystals, are missing. Its magnetic order, with its orbitals, has less symmetry than the given structure, and so adds to any difference between polarisations. Domains, or warmth, would average that part out. If p, d or f levels of Ir form a band edge, spin–orbit coupling mixes them, which can brighten a weak or forbidden transition, though not one that parity forbids, and can shrink the spread between polarisations.", "The order of its spins splits polarisations that the given structure makes alike, so the spread of the onsets is unsure, and the birefringence may owe something to that order.", "The remaining notes are on the crystal's structure and ground state.", "The magnetic order is undecided, since the lowest states are too close to rank with confidence.", "The gap depends on the order: in r²SCAN and on the same k-points, another state, with opposed spins and no net moment, has a gap that is 0.11 eV wider.", "A distortion to a lower symmetry strains the crystal by up to 0.8% and shifts atoms by up to 0.09 Å, which is averaged out in the structure that is given.", "Without a U, the gap in r²SCAN of a compound with moments on an open d shell can be several times too narrow.", "Spin–orbit coupling takes the ground state's largest spin moment from 0.49 to 0.34 μB."]}, "run_times": {"this_property": ["HSE06 single point with band energies (18 atoms, 30 k-points, bands at 5 k-points, spin-polarised): 66 s on 16 vCPUs (Intel Xeon).", "r²SCAN single point with independent-particle optics (18 atoms, 144 k-points, 72-point k-mesh for the optics, 154 bands, k·p interpolation between the k-points, spin-polarised): 50 s on 16 vCPUs (Intel Xeon).", "r²SCAN single point with independent-particle optics (18 atoms, 144 k-points, 1 k-point for the optics, 32 empty bands, spin-polarised): 57 s on 16 vCPUs (Intel Xeon).", "Together these used 46 vCPU-minutes."]}}